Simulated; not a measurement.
{"formula": "PtSeS", "space_group": "C2/m", "property": "electric field gradients and quadrupole couplings", "method": {"name": "r²SCAN+rVV10", "program": "dft", "known_error": "In our tests on 74 crystals, 83 quadrupole couplings of various elements lay typically 10% from the measured ones, and within 25% four times in five, though small ones can be far off."}, "notes": ["The gradients are for atoms at rest. Vzz is the tensor's principal value of largest size. A coupling is the size of eQVzz/h, for the isotope's tabulated quadrupole moment Q (Stone, IAEA, INDC(NDS)-0833, 2021). A site's number counts its element's sites in the structure's order.", "Spin–orbit coupling is left out, which can move the gradients at and beside Pt. In our tests it moved some heavy elements' by next to nothing, and Bi's in Bi₂Se₃ by over half."], "caution": "Some of these results are doubtful; see the notes after them.", "structure": {"cell": {"a": 11.55, "b": 3.601, "c": 6.246, "beta": 99.29}, "sites": [["Pt", "2a", 0, 0, 0], ["Pt", "2d", 0, 0.5, 0.5], ["Se", "4i", 0.1222, 0, 0.3709], ["S", "4i", 0.3965, 0, 0.1375]], "relaxed_in": "r²SCAN+rVV10", "starting_structure": "a calculated one from the Alexandria database"}, "values": {"sites": {"Pt1": {"Vzz_1e21_V_per_m2": null}, "Pt2": {"Vzz_1e21_V_per_m2": null}, "Se": {"Vzz_1e21_V_per_m2": -5.99, "asymmetry": 0.11}, "S": {"Vzz_1e21_V_per_m2": -7.05, "asymmetry": 0.04, "Vzz_axis": "at 59° to its shortest bond (to Pt)", "isotope": "33S", "quadrupole_coupling_size_MHz": 11.8, "highest_NQR_line_MHz": 5.92}}}, "ground_state": {"method": "r²SCAN+rVV10", "program": "dft", "energy_above_hull_meV_per_atom": 15, "magnetic_order": "none"}, "notes_on_the_results": {"notes": ["In 10²¹ V/m², Vzz comes out as +8.1 (asymmetry 0.45) at Pt1 and +8.96 (asymmetry 0.50) at Pt2. That isn't given as a value, since it's what is left of large parts that cancel, on which our codes have disagreed.", "By Löwdin's projections, S's p orbital along the axis of Vzz holds 1.59 electrons, and the two across it 1.42 each on average. These counts move charge from anions to cations, so they compare only between sites with like neighbours, and to about 0.03 electron. In our tests an imbalance of under 0.2 electron followed the gradient poorly.", "The remaining notes are on the crystal's structure and ground state.", "At its size, the gap in r²SCAN+rVV10 is typically 20 to 40% too narrow, by our tests, and can be under half the real one."]}, "run_times": {"this_property": ["r²SCAN+rVV10 single point with electric field gradients (6 atoms, 300 k-points): 15 s on 4 vCPUs (AMD EPYC).", "r²SCAN+rVV10 single point (6 atoms, 300 k-points): 16 s on 4 vCPUs (AMD EPYC).", "Together these used 2.1 vCPU-minutes."]}}